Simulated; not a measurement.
{"formula": "C18H30CdN4O6S2", "space_group": "P-1", "property": "refractive index and optical absorption", "method": {"name": "r²SCAN+rVV10 by independent particles, moved to HSE06's gap, without excitons, local fields, phonons or spin–orbit coupling", "program": "dft", "known_error": "In our tests on 54 crystals with direct gaps over 1.2 eV, it missed the refractive index measured below the gap by 3% on average, while Abbe numbers were about a quarter too high, and absorption near the edge was often only half the measured."}, "notes": ["Local fields would lower the index and the absorption most for light polarised perpendicular to its chains.", "The onsets share the error of HSE06's gap. In our tests on 150 semiconductors to which it gave 1 to 4 eV, HSE06 missed the measured gap by 0.3 eV on average, and was up to about 1 eV too narrow in ionic ones.", "The remaining notes are on the crystal's structure and ground state.", "The gap in r²SCAN+rVV10 is typically 20 to 30% too narrow, by our tests."], "values": {"refractive_index_at_long_wavelengths": 1.7, "electronic_permittivity": 2.9, "refractive_index_at_589_nm": 1.74, "refractive_index_at_589_nm_by_polarisation": {"at 29° from a": 1.59, "at 17° from b": 1.78, "at 50° from c": 1.84}, "birefringence_at_long_wavelengths": 0.214, "birefringence_at_589_nm": 0.248, "abbe_number": 27, "onset_of_direct_absorption_at_1_per_μm_eV": 3.95, "onset_above_band_gap_eV": 0.04, "onset_of_direct_absorption_at_10_per_μm_eV": 4.38, "direct_absorption_at_589_nm_per_μm": 0, "efficiency_of_an_ideal_solar_cell_0.5_μm_thick_by_direct_absorption_percent": 0.0}, "structure": {"cell": {"a": 8.255, "b": 8.385, "c": 8.432, "alpha": 88.03, "beta": 67.4, "gamma": 91.34}, "sites": [["N", "2i", 0.1271, 0.8856, 0.7283], ["N", "2i", 0.2277, 0.188, 0.8467], ["H", "2i", 0.0316, 0.6474, 0.7632], ["H", "2i", 0.0555, 0.9066, 0.6551], ["H", "2i", 0.0727, 0.3811, 0.8456], ["H", "2i", 0.1743, 0.3909, 0.9963], ["H", "2i", 0.1411, 0.5106, 0.4102], ["H", "2i", 0.1727, 0.1919, 0.6262], ["H", "2i", 0.2471, 0.6771, 0.6061], ["H", "2i", 0.2088, 0.6863, 0.8287], ["H", "2i", 0.2382, 0.2321, 0.3515], ["H", "2i", 0.301, 0.4319, 0.7747], ["H", "2i", 0.3324, 0.1629, 0.8781], ["H", "2i", 0.3518, 0.9493, 0.5058], ["H", "2i", 0.3863, 0.9296, 0.7009], ["H", "2i", 0.3998, 0.2158, 0.5846], ["H", "2i", 0.4825, 0.1742, 0.0874], ["Cd", "1a", 0, 0, 0], ["C", "2i", 0.1556, 0.714, 0.7314], ["C", "2i", 0.1923, 0.3577, 0.8672], ["C", "2i", 0.2486, 0.4855, 0.2917], ["C", "2i", 0.2771, 0.1508, 0.6653], ["C", "2i", 0.2971, 0.9736, 0.6426], ["C", "2i", 0.305, 0.3285, 0.2586], ["C", "2i", 0.3289, 0.6084, 0.173], ["C", "2i", 0.4422, 0.296, 0.1095], ["C", "2i", 0.4711, 0.5802, 0.0154], ["O", "2i", 0.1042, 0.7937, 0.3854], ["O", "2i", 0.1987, 0.8518, 0.0764], ["O", "2i", 0.4006, 0.9031, 0.218], ["S", "2i", 0.2513, 0.8056, 0.2195]], "relaxed_in": "r²SCAN+rVV10", "starting_structure": "a measured one from the Crystallography Open Database"}, "ground_state": {"method": "r²SCAN+rVV10", "program": "dft", "energy_above_hull_meV_per_atom": 168, "magnetic_order": "none"}, "notes_on_the_results": {"notes": ["Every transition is moved up by 1.00 eV, which makes the least direct gap 3.93 eV, as in HSE06. The band gap in HSE06 is 3.91 eV, and without phonons nothing is absorbed between the two.", "The transition across r²SCAN+rVV10's least direct gap, at Γ, is forbidden or nearly so: its Kane energy 2|p|²/m is under 0.01 eV. The first transition at that point whose mean Kane energy is 1 eV or more lies 1.25 eV higher.", "Some polarisation reaches 1 per μm at 3.93 eV, and each has done so by 5.21 eV. But they don't all reach it at once until 5.78 eV.", "Up to 11 eV, the mean ε₂, smoothed, has 5 peaks, of which the lowest in energy and the most prominent are 2.2 at 4.4 eV, 5.5 at 5.3 eV, 1.5 at 6.1 eV and 1.8 at 7.1 eV.", "The remaining notes are on the crystal's structure and ground state.", "Its volume ends 5% smaller than in the measured structure from which it began. The calculation leaves out thermal and zero-point expansion."]}, "run_times": {"this_property": ["HSE06 single point with band energies (61 atoms, 3×3×3 k-mesh, bands at 7 k-points): 42 s on 32 vCPUs (AMD EPYC).", "r²SCAN+rVV10 single point with independent-particle optics, 2 runs (61 atoms, 36 k-points): 35 s (1 k-point for the optics, 83 empty bands) and 5.7 min (138 empty bands) on 16 vCPUs (AMD EPYC).", "Together these used 2.0 vCPU-hours."]}}